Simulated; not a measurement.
{"formula": "K2SrBe2Cl8", "space_group": "R-3m", "property": "Bader charges", "method": {"name": "r²SCAN, with Bader's analysis of the density", "program": "our DFT code", "known_error": "In our tests on over 100 crystals, our DFT code's and VASP's mean charges of an element differed by 0.01 e in the median, and by about 0.3 e at most, in perchlorates, where our DFT code's match a calculation with all the electrons."}, "notes": ["A Bader charge is not an oxidation state: in a salt it's usually smaller, and in an alloy it also counts how the atoms share the space.", "Our own script averages the atoms' charges, and gives any maximum of the density on a bond between two like atoms of a non-metal or metalloid to those atoms.", "The remaining notes are on the crystal's structure and ground state.", "The gap of a halide in r²SCAN is typically 25 to 35% too narrow, by our tests."], "values": {"mean_charges_e": {"K": 0.88, "Sr": 1.71, "Be": 1.72, "Cl": -0.86}, "mean_basin_volumes_Å3": {"K": 21.1, "Sr": 20.9, "Be": 1.8, "Cl": 31.5}}, "structure": {"cell": {"a": 6.676, "c": 24.791}, "sites": [["K", "6c", 0, 0, 0.2015], ["Sr", "3a", 0, 0, 0], ["Be", "6c", 0, 0, 0.4015], ["Cl", "6c", 0, 0, 0.3212], ["Cl", "18h", 0.1649, 0.8351, 0.5709]], "relaxed_in": "r²SCAN", "starting_structure": "a calculated one from the Open Quantum Materials Database"}, "ground_state": {"method": "r²SCAN", "program": "our DFT code", "energy_above_hull_meV_per_atom": 19, "magnetic_order": "none"}, "run_times": {"this_property": ["Our DFT code, r²SCAN single point with Bader charges (13 atoms, 196 k-points): 24 s on 4 vCPUs (Intel Xeon)."]}}